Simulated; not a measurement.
{"formula": "BaAg2(CO3)2", "space_group": "P-3", "property": "band gap under pressure", "method": {"name": "r²SCAN+rVV10, from cells of slightly less and more volume with the shape and atoms relaxed, at 0 K", "program": "dft", "known_error": "In our tests of r²SCAN on nine mostly stiff crystals without moments, the gap's dE/d ln V was on average 1.0 eV from the measured one and its dE/dP 7 meV per GPa, though a soft crystal's error per GPa can be many times that."}, "notes": ["Its molecules, chains or layers are only weakly bound to one another, so the modulus, and any slope per GPa, is rough.", "The remaining notes are on the crystal's structure and ground state.", "r²SCAN+rVV10 puts Cu's and Ag's filled d levels too high, so such a compound's gap is typically 0.8 to 1.5 eV too narrow, and can close."], "caution": "Some of these results are doubtful; see the notes after them.", "structure": {"cell": {"a": 5.559, "c": 6.161}, "sites": [["Ag", "2d", "1/3", "2/3", 0.2919], ["Ba", "1a", 0, 0, 0], ["C", "2d", "1/3", "2/3", 0.7444], ["O", "6g", 0.1117, 0.4261, 0.7451]], "relaxed_in": "r²SCAN+rVV10", "starting_structure": "a calculated one from the Alexandria database"}, "values": {"gap_slope_with_pressure_meV_per_GPa": 70.0, "gap_slope_with_log_volume_eV": -2.48, "least_direct_gap_slope_with_log_volume_eV": -2.46, "hydrostatic_bulk_modulus_GPa": 35.4}, "ground_state": {"method": "r²SCAN+rVV10", "program": "dft", "energy_above_hull_meV_per_atom": 121, "band_gap_eV": 2.74, "magnetic_order": "none"}, "notes_on_the_results": {"notes": ["With 2% less and more volume (steps of 0.02 in ln V), and the shape and atoms relaxed, the pressure changes by +0.74 and −0.67 GPa, which is a bulk modulus of 35.4 GPa. Each 1% of volume changes a by 0.01% and c by 0.97%.", "The r²SCAN+rVV10 gap changes by +50 meV when squeezed and by −50 meV when stretched, so dE/d ln V is −2.48 eV and dE/dP is 70.0 meV per GPa.", "The least direct gap changes by +50 meV when squeezed and by −48 meV when stretched, so its dE/d ln V is −2.46 eV and its dE/dP is 69.6 meV per GPa.", "In this method a strain lowers the structure's energy, so it is mechanically unstable, and these results are for it with its symmetry kept."]}, "run_times": {"this_property": ["r²SCAN+rVV10 relaxation in a fixed cell, 5 runs (11 atoms, 294 k-points): from 8 s (1 step) to 31 s (4 steps) on 16 vCPUs, summing to 73 s.", "r²SCAN+rVV10 single point with band energies, 3 runs (11 atoms, 4×4×4 k-mesh, bands at 56 k-points): 10 to 12 s each on 4 vCPUs (AMD EPYC), summing to 32 s.", "Together these used 22 vCPU-minutes."]}}